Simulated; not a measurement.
{"layers_of": "Br", "formula": "Br", "series": "Only the coverage changes.", "face": "tetragonal WSi₂(112)", "about": "Part of a network of reactions for the thermal atomic layer deposition of WSi2 on itself. The slab was cut from the crystal at rev-vdW-DF2's lattice (a = 3.226, c = 7.858 Å), and is 8.4 Å thick, with its lowest 57% of atoms held and Si outermost. In rev-vdW-DF2 it had the lowest surface energy of 19 endings of 9 low-index faces that aren't polar, each in its smallest cell, at chemical potentials midway between those of the film's equilibria with its two neighbouring solids. In rev-vdW-DF2's tests of this slab with Cl, CO and an adatom, a finer k-mesh than the energies' moved an energy of adsorption by up to 0.005 eV (0.3%), a wider cell (where the site was the same) by 0.04 eV (2.4%), and more held layers by 0.09 eV (5.5%), where the percentages are of those energies' mean size. Its outer atoms shift off their symmetric places, in patterns that lie within 0.02 eV a cell of one another. The film is taken to be this form of the crystal, though it may grow in another, or be amorphous.", "method": "Plane-wave PAW DFT in our DFT code. rev-vdW-DF2 made the structures and vibrations, from starts that learned potentials proposed, and r²SCAN+rVV10, optB88-vdW and RPBE are single points on those structures. optB88-vdW is close kin to rev-vdW-DF2, so their agreement shows little. RPBE has no dispersion, so it binds large fragments too weakly, to the slab and to each other. A star marks what is adsorbed. Energies are electronic, with no zero-point energy unless they say so. PET-MAD ran with D3 dispersion. The slab is W24Si60, with its lowest 48 atoms held, in a cell of 1.24 nm² by 25 Å, with a dipole correction. Its k-mesh is 2×2 shifted for structures and 3×3 for energies, which are extrapolated from a Gaussian smearing of 0.2 eV. Each energy had a search for lower electronic states. rev-vdW-DF2's also tested for a magnet, and the other methods have spin only where it found one. Each layer is the lowest that was found with every copy whole and touching the slab, and with no atom of the slab over about 1.8 Å from its site. It has to repeat with the cell, so an order that doesn't fit is missed. Copies may not come within bonding distance, of about 1.25 single bonds, except by metal, Si or B atoms, or as bare P. Nothing here tests a layer against breaking up, or against a compound of the film.", "known_errors": ["Against 9 binding energies of H, O and small molecules on Ru, Rh and Ir, derived from measurements, the mean absolute error was 0.33 eV (29% of the mean size) in rev-vdW-DF2, 0.49 (43%) in r²SCAN+rVV10, 0.33 (29%) in optB88-vdW and 0.29 (25%) in RPBE. In rev-vdW-DF2, all of them were too strong. RPBE's error is mostly that of NH₃ and two alkanes, which it binds too weakly or not at all. In rev-vdW-DF2, 7 differences between them of over 0.2 eV (0.61 on average) were 25% off, and 100% had the right sign. So rev-vdW-DF2 missed our pass mark (0.2 eV and 25%, with differences under 50% off and 85% right in sign). Trends between faces are barely tested. No measured case had a halogen, a precursor or a large ligand, or was on Mo or a compound.", "Against the 7 densest layers seen in vacuum on Ru and Rh, the mean absolute error was 0.10 of a layer (17% of the mean size) in rev-vdW-DF2, 0.14 (23%) in r²SCAN+rVV10, 0.10 (17%) in optB88-vdW and 0.08 (14%) in RPBE. Ours end where one more molecule binds by under 30 kT, partly at assumed temperatures, and Cl's and Br's were 56% and 31% too dense in rev-vdW-DF2, though slow sticking may limit the measured ones. Against 2 measured falls of binding with coverage on Ru, the mean absolute error was 0.18 eV (41% of the mean size) in rev-vdW-DF2, 0.15 (34%) in r²SCAN+rVV10, 0.18 (40%) in optB88-vdW and 0.07 (16%) in RPBE. So rev-vdW-DF2 met our pass mark (20% in the layers, and 0.2 eV and 50% in the falls). No measured case was of a large ligand, or on Mo or a compound.", "For 42 random fragments and faces, a search twice as long from another seed differed by 0.010 eV a copy on average over 216 counts (4% of their mean change with coverage), and 0.24 at worst, where no atom of the slab had moved by over 0.8 Å. Where one had, it was 0.037 eV a copy on average over 69 counts (11% of their mean change with coverage), and 0.23 at worst.", "In 54 random cases with no spin in the narrower cells, VASP's r²SCAN+rVV10 gave the changes in a copy's mean energy with coverage within 0.011 eV of this program's on average (2.4% of their mean size), and 0.05 eV at worst."], "search": "At each count the learned potential PET-MAD began 64 to 80 relaxations, of ordered and random arrangements and of changes to the lowest. Another learned potential also ranked the lowest, with short anneals. DFT relaxed up to 4 of each count, and a lower one may exist.", "reaction": "½ Br2(g) → Br*", "how_to_read": "A further copy's energy is the mean for those added since the row before. Structures have z from the clean slab's highest atom. Only the last listed copy vibrates, with everything else still, and it needn't be a typical one.", "clean_face_in_rev-vdW-DF2": {"sides_Å": [[12.88, 0.0], [-3.26, 9.66]], "repeats_of_its_smallest_cell": 6, "work_function_eV": 4.63, "highest_atoms_Å": "Si 4.67 4.68 -1.62; Si 7.90 1.46 -1.62; Si 11.11 4.68 -1.62; Si 1.46 1.46 -1.62; Si 1.44 7.89 -1.62; Si 7.88 7.90 -1.62; W 7.12 3.92 -1.21; W 10.36 0.70 -1.21; W 0.68 3.92 -1.21; W 3.92 0.70 -1.21; W 3.89 7.14 -1.21; W 10.33 7.14 -1.21; Si 6.29 6.27 -0.50; Si 9.53 3.05 -0.50; Si -0.15 6.27 -0.50; Si 3.09 3.05 -0.50; Si 3.06 9.49 -0.50; Si 9.50 9.49 -0.50; Si 5.70 2.22 0.00; Si 5.67 8.66 0.00; Si 12.14 2.22 0.00; Si -0.76 8.66 0.00; Si 2.47 5.44 0.00; Si 8.91 5.44 0.00"}, "layers": [{"copies": 1, "per_nm²": 0.8, "each_further_copy_eV": {"rev-vdW-DF2": -2.04, "r²SCAN+rVV10": -2.25, "optB88-vdW": -2.07, "RPBE": -1.81, "range": "0.44 eV, 22% of their mean size (0.21 eV without RPBE)", "signs": "agree"}, "in_rev-vdW-DF2": {"copies_by_their_bonds": {"Br to 1 Si": 1}, "bonds_to_the_slab_Å": {"Br–Si": "2.28"}, "mean_bader_charge_e": -0.64, "work_function_eV": 4.86, "largest_move_of_a_slab_atom_Å": 0.09, "the_last_copy's_wavenumbers_cm-1": "41 47 188", "structure_Å": "Br 2.41 5.47 2.36"}}, {"copies": 4, "per_nm²": 3.2, "each_further_copy_eV": {"rev-vdW-DF2": -1.98, "r²SCAN+rVV10": -2.13, "optB88-vdW": -2.01, "RPBE": -1.73, "range": "0.40 eV, 20% of their mean size (0.15 eV without RPBE)", "signs": "agree"}, "mean_of_all_copies_eV": {"rev-vdW-DF2": -1.99, "r²SCAN+rVV10": -2.16, "optB88-vdW": -2.03, "RPBE": -1.75}, "in_rev-vdW-DF2": {"copies_by_their_bonds": {"Br to 1 Si": 4}, "bonds_to_the_slab_Å": {"Br–Si": "2.26 to 2.27"}, "to_the_nearest_other_copy_Å": "4.55", "mean_bader_charge_e": -0.62, "work_function_eV": 5.35, "largest_move_of_a_slab_atom_Å": 0.17, "the_last_copy's_wavenumbers_cm-1": "41 47 194", "structure_Å": "Br 8.79 5.52 2.36; Br -0.87 8.74 2.35; Br 5.56 8.74 2.35; Br 2.36 5.52 2.36"}}, {"copies": 6, "per_nm²": 4.8, "each_further_copy_eV": {"rev-vdW-DF2": -1.86, "r²SCAN+rVV10": -1.99, "optB88-vdW": -1.91, "RPBE": -1.56, "range": "0.43 eV, 23% of their mean size (0.13 eV without RPBE)", "signs": "agree"}, "mean_of_all_copies_eV": {"rev-vdW-DF2": -1.95, "r²SCAN+rVV10": -2.1, "optB88-vdW": -1.99, "RPBE": -1.69}, "in_rev-vdW-DF2": {"copies_by_their_bonds": {"Br to 1 Si": 6}, "bonds_to_the_slab_Å": {"Br–Si": "2.26"}, "to_the_nearest_other_copy_Å": "4.54", "mean_bader_charge_e": -0.61, "work_function_eV": 5.58, "largest_move_of_a_slab_atom_Å": 0.22, "the_last_copy's_wavenumbers_cm-1": "41 47 196", "structure_Å": "Br 8.75 5.55 2.36; Br -0.92 8.77 2.36; Br 2.31 5.55 2.36; Br 5.52 8.77 2.36; Br -0.89 2.33 2.36; Br 5.54 2.33 2.36"}}, {"copies": 7, "per_nm²": 5.6, "mean_of_all_copies_eV": {"rev-vdW-DF2": -1.82, "r²SCAN+rVV10": -1.97, "optB88-vdW": -1.85, "RPBE": -1.48}, "in_rev-vdW-DF2": {"copies_by_their_bonds": {"Br to 1 Si": 6, "Br to 1 Si and 1 W": 1}, "bonds_to_the_slab_Å": {"Br–Si": "2.25 to 2.33", "Br–W": "2.75"}, "to_the_nearest_other_copy_Å": "3.61 to 4.43", "mean_bader_charge_e": -0.6, "work_function_eV": 5.41, "largest_move_of_a_slab_atom_Å": 1.07, "the_last_copy_is_bonded": "Br to 1 Si and 1 W", "the_last_copy's_wavenumbers_cm-1": "81 114 172", "structure_Å": "Br 8.92 5.47 2.36; Br 5.85 8.40 2.37; Br 2.16 5.67 2.40; Br -0.87 2.30 2.37; Br -0.97 8.59 2.36; Br 7.16 1.92 2.54; Br 3.73 2.02 1.15"}}, {"copies": 8, "per_nm²": 6.4, "mean_of_all_copies_eV": {"rev-vdW-DF2": -1.72, "r²SCAN+rVV10": -1.89, "optB88-vdW": -1.76, "RPBE": -1.34}, "in_rev-vdW-DF2": {"copies_by_their_bonds": {"Br to 1 Si": 6, "Br to 1 Si and 1 W": 2}, "bonds_to_the_slab_Å": {"Br–Si": "2.26 to 2.39", "Br–W": "2.74 to 2.75"}, "to_the_nearest_other_copy_Å": "3.47 to 4.31", "mean_bader_charge_e": -0.58, "work_function_eV": 5.37, "largest_move_of_a_slab_atom_Å": 0.92, "the_last_copy_is_bonded": "Br to 1 Si and 1 W", "the_last_copy's_wavenumbers_cm-1": "94 125 174", "structure_Å": "Br 8.98 5.50 2.36; Br 6.08 8.55 2.37; Br 2.28 5.29 2.39; Br -0.82 2.28 2.36; Br -1.22 8.46 2.36; Br 6.57 3.15 1.41; Br 2.44 8.96 2.42; Br 3.34 1.84 1.28"}}, {"copies": 10, "per_nm²": 8.0, "mean_of_all_copies_eV": {"rev-vdW-DF2": -1.56, "r²SCAN+rVV10": -1.71, "optB88-vdW": -1.61, "RPBE": -1.12}, "in_rev-vdW-DF2": {"copies_by_their_bonds": {"Br to 1 Si": 7, "Br to 1 Si and 1 W": 3}, "bonds_to_the_slab_Å": {"Br–Si": "2.23 to 2.39", "Br–W": "2.68 to 2.76"}, "to_the_nearest_other_copy_Å": "3.30 to 3.73", "mean_bader_charge_e": -0.57, "work_function_eV": 5.35, "largest_move_of_a_slab_atom_Å": 1.44, "the_last_copy_is_bonded": "Br to 1 Si and 1 W", "the_last_copy's_wavenumbers_cm-1": "70 119 166", "structure_Å": "Br 9.75 1.80 1.30; Br 2.67 5.29 2.38; Br 9.14 9.12 2.43; Br -0.96 6.74 2.87; Br 2.84 0.13 1.15; Br 8.52 5.29 2.39; Br 5.46 2.76 2.32; Br 5.86 8.08 2.31; Br 2.62 8.92 2.10; Br 0.11 3.16 1.38"}}, {"copies": 12, "per_nm²": 9.6, "mean_of_all_copies_eV": {"rev-vdW-DF2": -1.38, "r²SCAN+rVV10": -1.52, "optB88-vdW": -1.43, "RPBE": -0.89}, "in_rev-vdW-DF2": {"copies_by_their_bonds": {"Br to 1 Si": 9, "Br to 1 Si and 1 W": 2, "Br to 2 Si": 1}, "bonds_to_the_slab_Å": {"Br–Si": "2.23 to 2.48", "Br–W": "2.65 to 2.69"}, "to_the_nearest_other_copy_Å": "3.24 to 3.46", "mean_bader_charge_e": -0.58, "work_function_eV": 5.28, "largest_move_of_a_slab_atom_Å": 1.47, "the_last_copy_is_bonded": "Br to 1 Si", "the_last_copy's_wavenumbers_cm-1": "82 103 193", "structure_Å": "Br 4.63 8.79 2.35; Br 5.39 5.38 2.25; Br 10.33 1.63 3.02; Br -1.51 7.13 3.01; Br 0.26 9.34 1.22; Br 6.15 1.97 2.35; Br -0.48 3.73 1.21; Br 2.83 2.91 2.13; Br 1.88 6.21 2.36; Br 7.83 7.82 1.99; Br 0.45 0.65 1.60; Br 8.92 4.69 2.36"}}, {"copies": 13, "per_nm²": 10.5, "mean_of_all_copies_eV": {"rev-vdW-DF2": -1.2, "r²SCAN+rVV10": -1.31, "optB88-vdW": -1.24, "RPBE": -0.67}, "in_rev-vdW-DF2": {"copies_by_their_bonds": {"Br to 1 Si": 9, "Br to 1 Si and 1 W": 2, "Br to 2 Si and 1 W": 2}, "bonds_to_the_slab_Å": {"Br–Si": "2.23 to 2.90", "Br–W": "2.64 to 2.73"}, "to_the_nearest_other_copy_Å": "3.07 to 3.36", "mean_bader_charge_e": -0.56, "work_function_eV": 5.43, "largest_move_of_a_slab_atom_Å": 1.43, "the_last_copy_is_bonded": "Br to 1 Si", "the_last_copy's_wavenumbers_cm-1": "90 117 165", "structure_Å": "Br 10.13 1.88 1.14; Br -0.94 8.31 2.34; Br 3.74 2.01 0.99; Br 7.33 5.50 0.95; Br 4.69 4.88 2.53; Br 8.62 8.51 2.22; Br 2.22 9.23 2.34; Br 7.14 2.45 2.55; Br 5.40 8.56 2.34; Br -0.55 4.46 1.19; Br 9.80 5.24 2.90; Br 1.72 6.07 2.49; Br 0.63 1.82 2.30"}}], "denser_layers": "The search stopped once further copies bound over 3.5 eV more weakly than a lone one on PET-MAD. The last rows may lie past any real saturation.", "whether_the_methods_agree_on_further_copies": {"margin_eV": 0.05, "on_each_member's_sign": {"agree": 3, "disagree": 0}, "on_each_pair's_order": {"agree": 3, "disagree": 0}}, "doubts": ["Some of these results are doubtful; see the notes after them."], "notes_on_the_results": {"doubts": ["With 7, 8, 10, 12, 13 in the cell, atoms of the slab move by up to 1.5 Å, which the listed structures don't show. So those energies include a lifting of atoms or a rebuilding of the face, which wasn't searched for itself. They can lie several eV a cell above the lowest, so no further copy's energy is listed between such a row and the next."]}, "run_times": ["a search for a fragment's layers with the learned potential PET-MAD (100 atoms): 1,198 s on 16 vCPUs (AMD EPYC).", "anneals by molecular dynamics, and relaxations with a learned potential, and not DFT, 8 runs (85 to 97 atoms): 98 to 159 s each on one shared H100.", "relaxations with a learned potential, and not DFT, 8 runs (85 to 97 atoms): 1 to 2 s each on one shared H100.", "rev-vdW-DF2 relaxation of a slab in our DFT code, 30 runs (84 to 97 atoms): 26 to 131 s each on 16 vCPUs (AMD EPYC).", "rev-vdW-DF2 single point on a slab in our DFT code, with a search for lower electronic states, 10 runs (84 to 97 atoms): 16 to 358 s each on 16 vCPUs (AMD EPYC).", "r²SCAN+rVV10 single point on a slab in our DFT code, with a search for lower electronic states, 9 runs (84 to 97 atoms): 82 to 181 s each on 16 vCPUs (AMD EPYC).", "optB88-vdW single point on a slab in our DFT code, with a search for lower electronic states, 9 runs (84 to 97 atoms): 29 to 56 s each on 16 vCPUs (AMD EPYC).", "RPBE single point on a slab in our DFT code, with a search for lower electronic states, 9 runs (84 to 97 atoms): 19 to 48 s each on 16 vCPUs (AMD EPYC).", "rev-vdW-DF2 force constants of an adsorbate by finite differences in our DFT code, 8 runs (85 to 97 atoms): 81 to 100 s each on 16 vCPUs (AMD EPYC)."]}